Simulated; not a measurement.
{"formula": "RbSnClF2", "space_group": "Cm", "property": "relaxed structure and formation energy", "method": {"name": "r²SCAN+rVV10", "program": "dft", "known_error": "On compounds with a large volume per atom in our tests, it missed measured formation enthalpies by 0.06 eV per atom and volumes by 1.7% on average. Its competing phases and elements may have used any of our builds. Put on one zero, their energies agreed within 0.13 meV per atom in nine of ten, but about one magnetic run in fifty ended in another state."}, "notes": ["The values with spin–orbit coupling rest on a further run, with no atom moved. All the others leave it out.", "The hull is built from a list of measured and predicted phases of these elements, in the same method. Most of those were relaxed by a learned potential and then loosely by DFT, which in a few left the potential's cell as it was.", "The formation energy is relative to bcc Rb, grey Sn, Cl₂ molecules and F₂ molecules.", "Our list of phases has no other structure of this formula, so none was compared.", "The gap of a halide in r²SCAN+rVV10 is typically 25 to 35% too narrow, by our tests."], "caution": "Some of these results are doubtful; see the notes after them.", "structure": {"cell": {"a": 6.671, "b": 6.633, "c": 5.882, "beta": 108.81}, "sites": [["Rb", "2a", 0, 0, 0], ["Sn", "2a", 0.4144, 0, 0.6223], ["Cl", "2a", 0.5151, 0, 0.0935], ["F", "4b", 0.1506, 0.2814, 0.7023]], "relaxed_in": "r²SCAN+rVV10", "before_relaxation": {"source": "a calculated one, made by putting other elements into a structure from the Materials Project or the Crystallography Open Database and relaxing it with the learned potential PET-OMat", "space_group": "Cm", "cell": {"a": 6.771, "b": 6.81, "c": 6.261, "beta": 94.49}, "sites": [["Rb", "2a", 0, 0, 0], ["Sn", "2a", 0.49, 0, 0.6613], ["Cl", "2a", 0.4922, 0, 0.0882], ["F", "4b", 0.2158, 0.2801, 0.7208]]}}, "values": {"formation_energy_eV_per_atom": -2.347, "energy_above_hull_meV_per_atom": 53, "cohesive_energy_eV_per_atom": 3.82, "band_gap_eV": 3.9, "gap_is_direct": false, "least_direct_gap_eV": 4.11, "density_g_per_cm3": 3.74, "volume_Å3_per_atom": 24.64, "magnetic_order": "none", "formation_energy_with_spin_orbit_eV_per_atom": -2.341, "band_gap_with_spin_orbit_eV": 3.88, "least_direct_gap_with_spin_orbit_eV": 4.04, "dimensions_of_bonding": 3, "is_polar": true, "nearest_neighbours_Å": {"Sn–F": 2.08, "Sn–Cl": 2.63, "Rb–F": 2.82}, "neighbours": {"Rb": "4 F (2 at 2.82 and 2 at 2.95 Å) and 4 Cl (1 at 3.30, 2 at 3.36 and 1 at 3.45 Å)", "Sn": "4 F (2 at 2.08 and 2 at 2.71 Å, the nearest two 88° apart) and 1 Cl at 2.63 Å [SnF₂Cl trigonal pyramid]", "Cl": "1 Sn at 2.63 Å and 4 Rb (1 at 3.30, 2 at 3.36 and 1 at 3.45 Å)", "F": "2 Sn at 2.08 and 2.71 Å and 2 Rb at 2.82 and 2.95 Å"}, "shortest_distances_of_other_pairs_Å": {"Rb–Sn": 3.81}, "lowest_mixture_of_other_formulas": [{"formula": "Rb3Sn5Cl3F10", "space_group": "Ama2", "share_of_atoms": 0.525, "formation_energy_eV_per_atom": -2.42, "structure_is_by_analogy": true}, {"formula": "Rb3SnCl5", "space_group": "Pnma", "share_of_atoms": 0.225, "formation_energy_eV_per_atom": -1.968, "structure_is_by_analogy": true}, {"formula": "Rb2SnF6", "space_group": "P-3m1", "share_of_atoms": 0.225, "formation_energy_eV_per_atom": -3.051, "structure_is_from": "the Materials Project"}, {"formula": "Sn", "share_of_atoms": 0.025}], "energy_above_that_mixture_meV_per_atom": 53}, "notes_on_the_results": {"notes": ["DFT reaches this structure both by itself and after a learned potential has taken the relaxation's first steps. No distortion of lower symmetry was looked for, except any that an order of spins or orbitals brings, so the crystal may be unstable against one.", "The crystal's relaxation moved far from the starting structure.", "Through its 1 Cl and 4 F, Sn shares corners with 4 Sn (Sn–F–Sn 158°). That count leaves out Rb.", "The strongest bonds, judged by their lengths, form a three-dimensional network only if contacts that aren't among the listed neighbours are counted too, of which the shortest is Rb–Sn at 3.81 Å.", "No moments survive from a start with parallel spins.", "The band gap is indirect, from the zone-boundary point k = (1, 0, −0.5) to the zone-boundary point k = (0, 0, 0.5). The least direct gap lies at the zone-boundary point k = (1, 0, −0.5). Here k is in the reciprocal axes of the conventional cell."]}, "run_times": {"relaxation_and_ground_state": ["r²SCAN+rVV10 single point, 4 runs (5 atoms): from 5 s (45 k-points) to 12 s (320 k-points) on 4 vCPUs (AMD EPYC), summing to 35 s.", "r²SCAN+rVV10 relaxation, 3 runs (5 atoms): from 5 s (45 k-points, 2 steps) to 9 s (45 k-points, 7 steps) on 4 vCPUs (AMD EPYC), summing to 23 s.", "r²SCAN+rVV10 single point with band energies, 3 runs (5 atoms, 75 k-points): from 5 s (bands at 17 k-points) to 15 s (bands at 170 k-points) on 4 vCPUs, summing to 27 s.", "r²SCAN+rVV10+SOC single point with band energies (5 atoms, 45 k-points, bands at 10 k-points): 9 s on 4 vCPUs (AMD EPYC).", "Together these used 6.3 vCPU-minutes."]}}